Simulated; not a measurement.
{"formula": "Zr5Ga", "space_group": "P4/mmm", "property": "relaxed structure and formation energy", "method": {"name": "r²SCAN", "program": "dft", "known_error": "On alloys and other crystals with few anions or none in our tests, it missed measured formation enthalpies by 0.05 eV per atom and volumes by 1.5% on average. Its competing phases and elements may have used any of our builds. Put on one zero, their energies agreed within 0.13 meV per atom in nine of ten, but about one magnetic run in fifty ended in another state."}, "notes": ["A learned potential took the relaxation's first steps, and DFT finished it. No distortion of lower symmetry was looked for, except any that an order of spins or orbitals brings, so the crystal may be unstable against one.", "The hull is built from a list of measured and predicted phases of these elements, in the same method. Most of those were relaxed by a learned potential and then loosely by DFT, which in a few left the potential's cell as it was.", "In our tests the cohesive energies of 22 transition metals missed by 0.4 eV per atom on average, and a compound carries its elements' errors in proportion.", "The states at the Fermi level are averaged over about 0.1 eV.", "A label such as Zr1 counts that element's sites, in the structure's order.", "The formation energy is relative to ω-Zr (lower in r²SCAN than its usual form) and α-Ga."], "structure": {"cell": {"a": 3.196, "c": 12.864}, "sites": [["Zr", "1a", 0, 0, 0], ["Zr", "2g", 0, 0, 0.3542], ["Zr", "2h", 0.5, 0.5, 0.1763], ["Ga", "1d", 0.5, 0.5, 0.5]], "relaxed_in": "r²SCAN", "before_relaxation": {"source": "a calculated one from the Alexandria database", "space_group": "P4/mmm", "cell": {"a": 3.189, "c": 12.956}, "sites": [["Zr", "1a", 0, 0, 0], ["Zr", "2g", 0, 0, 0.3521], ["Zr", "2h", 0.5, 0.5, 0.1741], ["Ga", "1d", 0.5, 0.5, 0.5]]}}, "values": {"formation_energy_eV_per_atom": -0.15, "energy_above_hull_meV_per_atom": 115, "cohesive_energy_eV_per_atom": 5.36, "band_gap_eV": 0.0, "states_at_fermi_level_per_eV_per_atom": 1.13, "unenhanced_sommerfeld_coefficient_mJ_per_K2_per_mol_of_atoms": 2.67, "density_g_per_cm3": 6.65, "volume_Å3_per_atom": 21.9, "magnetic_order": "none", "dimensions_of_bonding": 3, "is_polar": false, "nearest_neighbours_Å": {"Zr–Ga": 2.94, "Zr–Zr": 3.2}, "neighbours": {"Zr1": "12 Zr at 3.20 Å [cuboctahedron]", "Zr2": "4 Ga at 2.94 Å and 9 Zr (4 at 3.20, 4 at 3.22 and 1 at 3.75 Å)", "Zr3": "12 Zr (8 at 3.20 and 4 at 3.22 Å) [cuboctahedron]", "Ga": "8 Zr at 2.94 Å and 4 Ga at 3.20 Å [cuboctahedron]"}, "lowest_mixture_of_other_formulas": [{"formula": "Zr2Ga", "space_group": "I4/mcm", "share_of_atoms": 0.5, "formation_energy_eV_per_atom": -0.53, "structure_is_from": "the Materials Project"}, {"formula": "Zr", "share_of_atoms": 0.5}], "energy_above_that_mixture_meV_per_atom": 115}, "notes_on_the_results": {"notes": ["Another structure of this formula, one from Alexandria in space group Cmmm, lies 45 meV per atom below the crystal. That structure has a formation energy of −0.194 eV per atom and 21.5 Å³ per atom, and is listed with 6 atoms in its primitive cell. On its own mesh of k-points, that structure's gap is zero in r²SCAN.", "No lower state came from starting with parallel or opposed spins."]}, "run_times": {"relaxation_and_ground_state": ["The learned potential PET-MAD, first guess at the structure, which DFT may not use (6 atoms): 8 s on 4 vCPUs (AMD EPYC).", "r²SCAN single point, 18 runs: from 8 s (6 atoms, 256 k-points, light settings) to 31 s (12 atoms, 128 k-points, spin-polarised, light settings) on 4 vCPUs (Intel Xeon), summing to 5.8 min.", "r²SCAN relaxation (6 atoms, 288 k-points, 7 steps): 23 s on 4 vCPUs (Intel Xeon).", "r²SCAN single point with band energies (6 atoms, 324 k-points, bands at 175 k-points): 14 s on 4 vCPUs (Intel Xeon).", "Together these used 26 vCPU-minutes."]}}